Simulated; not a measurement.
{"formula": "Sc4Mg3Cu", "space_group": "P4/mmm", "property": "plasma frequency and Fermi velocity", "method": {"name": "r²SCAN", "program": "The DFT code and BoltzTraP2 26.3.1", "known_error": "In our tests on 28 metals, its plasma frequencies missed the measured ones by 13% in the median and were mostly too high, most of all in the magnets Fe and FeSn, at 1.7 and 2.6 times the measured."}, "notes": ["BoltzTraP2 interpolated the bands from 304 irreducible k-points. The sums over the Fermi surface are at 300 K, without spin–orbit coupling. The plasma frequency is Drude's, unscreened. All electrons are taken to have one mean free path λ, which isn't calculated. Correlations that make electrons heavier are left out."], "structure": {"cell": {"a": 3.255, "c": 16.517}, "sites": [["Sc", "2g", 0, 0, 0.1351], ["Sc", "2g", 0, 0, 0.4056], ["Mg", "1c", 0.5, 0.5, 0], ["Mg", "2h", 0.5, 0.5, 0.2682], ["Cu", "1d", 0.5, 0.5, 0.5]], "relaxed_in": "r²SCAN", "starting_structure": "a calculated one from the Alexandria database"}, "values": {"plasma_frequency_eV": 3.62, "rms_fermi_velocity_1e5_m_per_s": 3.86, "resistivity_times_mean_free_path_1e-16_ohm_m2": 15.8, "lowest_plasma_frequency_eV": 2.33, "highest_plasma_frequency_eV": 4.11, "resistivity_times_mean_free_path_along_best_axis_1e-16_ohm_m2": 12.9, "resistivity_times_mean_free_path_along_worst_axis_1e-16_ohm_m2": 28.3}, "ground_state": {"method": "r²SCAN", "program": "dft", "energy_above_hull_meV_per_atom": 19, "magnetic_order": "none"}, "notes_on_the_results": {"notes": ["The plasma frequency is 4.11 eV in the ab plane and 2.33 along c, with a root mean square of 3.62. On their own k-mesh, these sums have 0.74 states per eV and atom at the Fermi level.", "The resistivity times λ is 12.9 × 10⁻¹⁶ Ω m² in the ab plane and 28.3 along c, with a harmonic mean of 15.8."]}, "run_times": {"this_property": ["r²SCAN single point with band energies, 2 runs (8 atoms, 288 k-points): 19 s (bands at 56 k-points) and 23 s (bands at 128 k-points) on 4 vCPUs (AMD EPYC).", "r²SCAN single point with band energies, 3 runs (8 atoms, 288 k-points): from 13 s (bands at 304 k-points) to 18 s (bands at 320 k-points) on 16 vCPUs (AMD EPYC), summing to 46 s.", "BoltzTraP2, band interpolation and Boltzmann transport, 3 runs (8 atoms): from 4 s (8 bands, 304 irreducible k-points) to 6 s (7 bands, 56 irreducible k-points) on 4 vCPUs (Intel Xeon), summing to 15 s.", "Together these used 16 vCPU-minutes."]}}